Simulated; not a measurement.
{"formula": "Ca3Ga2Si3O12", "space_group": "Ia-3d", "property": "orbital make-up of the electronic states", "method": {"name": "r²SCAN, with Löwdin's projections of the states", "program": "our DFT code", "known_error": "In our tests on 61 crystals, our DFT code and VASP agreed within 0.05 eV on a centre and 1 point on a share nine times in ten, but another choice of orbitals often changes a share by 10 to 60% of itself, and typically moves a centre by 0.1 eV, or by 0.3 for an early metal's d and 0.7 for a metal's p."}, "notes": ["Our DFT code projects the states on free atoms' orbitals, made orthogonal by Löwdin's method, and our own script averages over energy, so counts and shares are approximate.", "A shell's centre is the mean energy of the middle 80% of its filled states, over all its element's atoms, and its marks are the means around their 10% and 90% points. Its count includes its share of the bonds, so a formally empty shell has one too.", "What a shell has below the lowest energy that is counted, as in the 2s bands of N, O and F, is left out, so its count can be short.", "Energies are from the valence-band top, and states are counted down to −12 eV, or −17 for Ga 4s. A shell may have gaps between its marks, so its centre is a mean and needn't be a level. Weight in a distant band can pull a mark far out, and the centre too.", "The shares of the highest filled and the lowest empty state are means over any states that are degenerate with them. Those within 0.3 eV can differ, since a flatter band nearby can outweigh that state.", "The empty d shell of Ca is projected on for the shares, and not for the counts.", "The d shell of Ca is wide enough to take in part of the neighbours' states, so its weight in the filled states can be too high.", "The remaining notes are on the crystal's structure and ground state.", "The gap in r²SCAN is typically 20 to 30% too narrow, by our tests."], "caution": "Some of these results are doubtful; see the notes after them.", "values": {"filled_shells": {"Ga 4s": {"electrons_per_atom": 0.5, "centre_eV": -6.27, "lower_mark_eV": -7.4, "upper_mark_eV": -3.4}, "Ga 4p": {"electrons_per_atom": 0.8, "centre_eV": -4.1, "lower_mark_eV": -6.0, "upper_mark_eV": -2.2}, "Si 3p": {"electrons_per_atom": 0.9, "centre_eV": -3.77, "lower_mark_eV": -5.3, "upper_mark_eV": -2.0}, "O 2p": {"electrons_per_atom": 5.2, "centre_eV": -2.12, "lower_mark_eV": -5.2, "upper_mark_eV": -0.3}}, "shares_within_0.3_eV_of_the_valence_band_top_percent": {"O 2p": 95, "Ca 3d": 2, "the rest": 2}, "shares_within_0.3_eV_of_the_conduction_band_bottom_percent": {"Ca 3d": 15, "Ga 4s": 14, "O 2p": 4, "the rest": 66}, "shares_of_the_highest_filled_state_percent": {"O 2p": 96, "Ca 3d": 2, "the rest": 2}, "shares_of_the_lowest_empty_state_percent": {"Ga 4s": 14, "Ca 3d": 13, "O 2p": 2, "the rest": 71}}, "structure": {"cell": {"a": 11.982}, "sites": [["Ca", "24c", 0.125, 0, 0.25], ["Ga", "16a", 0, 0, 0], ["Si", "24d", 0.375, 0, 0.25], ["O", "96h", 0.0388, 0.0477, 0.6542]], "relaxed_in": "r²SCAN", "starting_structure": "a calculated one from the Materials Project"}, "ground_state": {"method": "r²SCAN", "program": "our DFT code", "energy_above_hull_meV_per_atom": 0, "magnetic_order": "none"}, "notes_on_the_results": {"notes": ["The rest of the states lies in shells that aren't named, such as most elements' outer s, or in no orbital, as between the atoms. At the conduction-band bottom it is so large that the named shells are a poor description. Most metals' empty p shells aren't projected on, so their neighbours' counts and shares take in part of that weight."]}, "run_times": {"this_property": ["Our DFT code, r²SCAN single point with density of states, 2 runs (80 atoms, 3×3×3 k-mesh, 7×7×7 k-mesh for the density of states): 88 to 89 s each on 16 vCPUs (AMD EPYC).", "Of these, the runs added for the analysis of the shells (methods run: r²SCAN) used 23 vCPU-minutes.", "Of these, the runs added for the analysis of the band edges (methods run: r²SCAN) used 24 vCPU-minutes.", "A calculation may also rest on runs that weren't added for it."]}}